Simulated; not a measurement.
{"formula": "TlPuO2(CO3)", "space_group": "P6_3/mmc", "property": "band gap", "method": {"name": "HSE06, without phonons or spin–orbit coupling", "program": "dft", "known_error": "We have no test on such magnets, and in our tests on four magnetic dioxides of actinides HSE06 missed the measured gap by 0.3 eV on average."}, "notes": ["Whether the gap is direct is judged in the zone of the magnetic cell, which is twice as large as the crystal's primitive cell and folds its bands.", "Spin–orbit coupling, which is left out, splits a partly filled f shell, and may change this gap markedly.", "The remaining notes are on the crystal's structure and ground state.", "A partly filled 5f shell has several states in r²SCAN, and a calculation can end in one that is up to 0.1 eV per atom above the lowest, with another gap and another ranking of the magnetic orders.", "r²SCAN puts the filled 5f levels of plutonium too high and the empty ones too low, so the real gap may be much wider than r²SCAN's, as it was by 1.5 to 2 eV in our tests of three dioxides.", "r²SCAN can choose the wrong magnetic order, or give one to a crystal that really has none."], "caution": "The crystal's structure or ground state is in some doubt; see the notes after the results.", "values": {"band_gap_eV": 4.49, "gap_type": "indirect, but nearly direct", "least_direct_gap_eV": 4.51, "band_gap_with_spin_orbit_eV": null}, "structure": {"cell": {"a": 5.104, "c": 10.638}, "sites": [["Tl", "2a", 0, 0, 0], ["Pu", "2c", "1/3", "2/3", 0.25], ["C", "2d", "1/3", "2/3", 0.75], ["O", "4f", "1/3", "2/3", 0.0805], ["O", "6h", 0.8119, 0.6238, 0.25]], "relaxed_in": "r²SCAN", "starting_structure": "a calculated one, made by putting other elements into a structure from the Materials Project or the Crystallography Open Database and relaxing it with the learned potential PET-OMat"}, "ground_state": {"method": "r²SCAN", "program": "dft", "energy_above_hull_meV_per_atom": 0, "band_gap_eV": 2.1, "band_gap_with_spin_orbit_eV": 1.69, "magnetic_order": "antiferromagnetic"}, "notes_on_the_results": {"notes": ["HSE06 with spin–orbit coupling isn't set up here for magnets. The change that the coupling makes in r²SCAN would leave a gap of 4.09 eV, but what it does to this partly filled shell there needn't hold in HSE06.", "The remaining notes are on the crystal's structure and ground state.", "The ground state's moments on plutonium are the spins alone, without the orbital moments that spin–orbit coupling brings. The real moments on plutonium, and their order, may be quite different, or they may vanish."]}, "run_times": {"this_property": ["HSE06 single point with band energies, 2 runs (32 atoms, 16 k-points, bands at 4 k-points, spin-polarised): 6.5 to 7.6 min each on 16 vCPUs (Intel Xeon).", "PBEsol+U single point, 2 runs (32 atoms, 8 k-points, spin-polarised): 19 to 36 s each on 4 vCPUs (Intel Xeon).", "PBEsol+U search for the lowest filling of the orbitals (32 atoms, 8 k-points, spin-polarised, light settings): 82 s on 4 vCPUs (Intel Xeon).", "Together these used 3.9 vCPU-hours."]}}